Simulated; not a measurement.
{"layers_of": "CH3", "formula": "CH3", "series": "Only the coverage changes.", "face": "D0₂₃-ZrAl₃(110)", "about": "Part of a network of reactions for the thermal atomic layer deposition of ZrAl3 on itself. The slab was cut from the crystal at rev-vdW-DF2's lattice (a = 4.007, c = 17.296 Å), and is 8.6 Å thick, with its lowest 57% of atoms held and Al outermost. In rev-vdW-DF2 it had the lowest surface energy of 26 endings of 5 low-index faces that aren't polar, each in its smallest cell, at chemical potentials midway between those of the film's equilibria with its two neighbouring solids. In rev-vdW-DF2's tests of this slab with Cl, CO and an adatom, a finer k-mesh than the energies' moved an energy of adsorption by up to 0.03 eV (1.9%), a wider cell (where the site was the same) by 0.01 eV (0.7%), and more held layers by 0.05 eV (3.6%), where the percentages are of those energies' mean size. The film is taken to be this form of the crystal, though it may grow in another, or be amorphous.", "method": "Plane-wave PAW DFT in our DFT code. rev-vdW-DF2 made the structures and vibrations, from starts that learned potentials proposed, and r²SCAN+rVV10, optB88-vdW and RPBE are single points on those structures. optB88-vdW is close kin to rev-vdW-DF2, so their agreement shows little. RPBE has no dispersion, so it binds large fragments too weakly, to the slab and to each other. A star marks what is adsorbed. Energies are electronic, with no zero-point energy unless they say so. PET-MAD ran with D3 dispersion. The slab is Al66Zr18, with its lowest 48 atoms held, in a cell of 1.47 nm² by 25 Å, with a dipole correction. Its k-mesh is 2×2 shifted for structures and 3×3 shifted for energies, which are extrapolated from a Gaussian smearing of 0.2 eV. Each energy had a search for lower electronic states. rev-vdW-DF2's also tested for a magnet, and the other methods have spin only where it found one. Each layer is the lowest that was found with every copy whole and touching the slab, and with no atom of the slab over about 1.8 Å from its site. It has to repeat with the cell, so an order that doesn't fit is missed. Copies may not come within bonding distance, of about 1.25 single bonds, except by metal, Si or B atoms, or as bare P. Nothing here tests a layer against breaking up, or against a compound of the film.", "known_errors": ["Against 9 binding energies of H, O and small molecules on Ru, Rh and Ir, derived from measurements, the mean absolute error was 0.33 eV (29% of the mean size) in rev-vdW-DF2, 0.49 (43%) in r²SCAN+rVV10, 0.33 (29%) in optB88-vdW and 0.29 (25%) in RPBE. In rev-vdW-DF2, all of them were too strong. RPBE's error is mostly that of NH₃ and two alkanes, which it binds too weakly or not at all. In rev-vdW-DF2, 7 differences between them of over 0.2 eV (0.61 on average) were 25% off, and 100% had the right sign. So rev-vdW-DF2 missed our pass mark (0.2 eV and 25%, with differences under 50% off and 85% right in sign). Trends between faces are barely tested. No measured case had a halogen, a precursor or a large ligand, or was on Mo or a compound.", "Against the 7 densest layers seen in vacuum on Ru and Rh, the mean absolute error was 0.10 of a layer (17% of the mean size) in rev-vdW-DF2, 0.14 (23%) in r²SCAN+rVV10, 0.10 (17%) in optB88-vdW and 0.08 (14%) in RPBE. Ours end where one more molecule binds by under 30 kT, partly at assumed temperatures, and Cl's and Br's were 56% and 31% too dense in rev-vdW-DF2, though slow sticking may limit the measured ones. Against 2 measured falls of binding with coverage on Ru, the mean absolute error was 0.18 eV (41% of the mean size) in rev-vdW-DF2, 0.15 (34%) in r²SCAN+rVV10, 0.18 (40%) in optB88-vdW and 0.07 (16%) in RPBE. So rev-vdW-DF2 met our pass mark (20% in the layers, and 0.2 eV and 50% in the falls). No measured case was of a large ligand, or on Mo or a compound.", "For 42 random fragments and faces, a search twice as long from another seed differed by 0.010 eV a copy on average over 216 counts (4% of their mean change with coverage), and 0.24 at worst, where no atom of the slab had moved by over 0.8 Å. Where one had, it was 0.037 eV a copy on average over 69 counts (11% of their mean change with coverage), and 0.23 at worst.", "In 54 random cases with no spin in the narrower cells, VASP's r²SCAN+rVV10 gave the changes in a copy's mean energy with coverage within 0.011 eV of this program's on average (2.4% of their mean size), and 0.05 eV at worst."], "search": "At each count the learned potential PET-MAD began 80 to 96 relaxations, of ordered and random arrangements and of changes to the lowest. Another learned potential also ranked the lowest, with short anneals. DFT relaxed up to 5 of each count, and a lower one may exist.", "reaction": "CH3(g) → CH3*", "how_to_read": "A further copy's energy is the mean for those added since the row before. Structures have z from the clean slab's highest atom, and leave out H. Distances between copies leave out H. Only the last listed copy vibrates, with everything else still, and it needn't be a typical one.", "clean_face_in_rev-vdW-DF2": {"sides_Å": [[12.13, 0.0], [-0.21, 12.12]], "repeats_of_its_smallest_cell": 3, "work_function_eV": 4.21, "highest_atoms_Å": "Zr 9.42 6.63 -1.50; Zr 5.44 2.59 -1.50; Zr 1.26 10.68 -1.50; Zr 10.65 1.44 -1.50; Zr 6.47 9.53 -1.50; Zr 2.50 5.49 -1.50; Al 0.51 3.47 -1.13; Al 8.45 11.56 -1.13; Al 4.48 7.51 -1.12; Al 7.44 4.61 -1.13; Al 3.46 0.57 -1.13; Al 11.41 8.65 -1.13; Al 4.97 5.06 0.00; Al 1.00 1.02 0.00; Al 8.94 9.10 0.00; Al 6.94 7.06 0.00; Al 2.97 3.02 0.00; Al 10.91 11.10 0.00; Al 12.02 6.06 -0.31; Al 8.05 2.02 -0.31; Al 3.87 10.10 -0.31; Al 10.03 4.04 -0.31; Al 5.85 12.12 -0.31; Al 1.88 8.08 -0.31"}, "layers": [{"copies": 1, "per_nm²": 0.7, "each_further_copy_eV": {"rev-vdW-DF2": -2.19, "r²SCAN+rVV10": -2.03, "optB88-vdW": -2.19, "RPBE": -1.84, "range": "0.35 eV, 17% of their mean size (0.16 eV without RPBE)", "signs": "agree"}, "in_rev-vdW-DF2": {"copies_by_their_bonds": {"C to 1 Al": 1}, "bonds_to_the_slab_Å": {"C–Al": "2.01"}, "mean_bader_charge_e": -0.72, "work_function_eV": 4.3, "largest_move_of_a_slab_atom_Å": 0.26, "the_last_copy's_wavenumbers_cm-1": "74 81 98 456 604 630 1151 1394 1397 2915 2991 3001", "structure_Å": "C 1.26 1.28 2.22"}}, {"copies": 4, "per_nm²": 2.7, "each_further_copy_eV": {"rev-vdW-DF2": -2.16, "r²SCAN+rVV10": -2.0, "optB88-vdW": -2.17, "RPBE": -1.81, "range": "0.36 eV, 18% of their mean size (0.17 eV without RPBE)", "signs": "agree"}, "mean_of_all_copies_eV": {"rev-vdW-DF2": -2.17, "r²SCAN+rVV10": -2.01, "optB88-vdW": -2.17, "RPBE": -1.82}, "in_rev-vdW-DF2": {"copies_by_their_bonds": {"C to 1 Al": 4}, "bonds_to_the_slab_Å": {"C–Al": "2.01"}, "to_the_nearest_other_copy_Å": "4.41 to 5.38", "mean_bader_charge_e": -0.71, "work_function_eV": 4.52, "largest_move_of_a_slab_atom_Å": 0.34, "the_last_copy's_wavenumbers_cm-1": "74 80 87 454 596 637 1151 1392 1396 2917 2989 3003", "structure_Å": "C 2.67 2.73 2.18; C 10.62 10.76 2.17; C 1.99 8.07 2.03; C 6.54 6.80 2.15"}}, {"copies": 6, "per_nm²": 4.1, "each_further_copy_eV": {"rev-vdW-DF2": -2.04, "r²SCAN+rVV10": -1.9, "optB88-vdW": -2.04, "RPBE": -1.63, "range": "0.41 eV, 22% of their mean size (0.14 eV without RPBE)", "signs": "agree"}, "mean_of_all_copies_eV": {"rev-vdW-DF2": -2.12, "r²SCAN+rVV10": -1.97, "optB88-vdW": -2.13, "RPBE": -1.75}, "in_rev-vdW-DF2": {"copies_by_their_bonds": {"C to 1 Al": 5, "C to 2 Al": 1}, "bonds_to_the_slab_Å": {"C–Al": "2.00 to 2.22"}, "to_the_nearest_other_copy_Å": "3.23 to 4.75", "mean_bader_charge_e": -0.73, "work_function_eV": 4.54, "largest_move_of_a_slab_atom_Å": 0.34, "the_last_copy_is_bonded": "C to 1 Al", "the_last_copy's_wavenumbers_cm-1": "56 84 91 453 594 631 1153 1390 1395 2913 2983 3002", "structure_Å": "C 5.93 6.08 1.69; C 9.95 4.04 2.03; C 2.96 3.31 2.29; C 0.91 0.81 2.29; C 1.92 8.10 2.01; C 9.33 9.37 2.16"}}, {"copies": 10, "per_nm²": 6.8, "mean_of_all_copies_eV": {"rev-vdW-DF2": -2.05, "r²SCAN+rVV10": -1.9, "optB88-vdW": -2.05, "RPBE": -1.58}, "in_rev-vdW-DF2": {"copies_by_their_bonds": {"C to 1 Al": 8, "C to 1 Al and 1 Zr": 2}, "bonds_to_the_slab_Å": {"C–Al": "1.99 to 2.03", "C–Zr": "2.86 to 2.89"}, "to_the_nearest_other_copy_Å": "3.29 to 3.58", "mean_bader_charge_e": -0.71, "work_function_eV": 4.48, "largest_move_of_a_slab_atom_Å": 1.29, "the_last_copy_is_bonded": "C to 1 Al and 1 Zr", "the_last_copy's_wavenumbers_cm-1": "160 223 320 431 543 630 1196 1315 1396 2725 2965 3023", "structure_Å": "C 3.92 10.45 2.06; C 1.45 8.09 2.06; C 10.34 4.10 2.05; C 7.95 1.69 2.00; C 1.25 1.34 2.13; C 10.60 10.72 2.10; C 7.46 9.46 1.27; C 4.38 2.58 1.27; C 7.25 6.10 2.48; C 3.86 5.82 1.13"}}, {"copies": 12, "per_nm²": 8.2, "mean_of_all_copies_eV": {"rev-vdW-DF2": -1.98, "r²SCAN+rVV10": -1.85, "optB88-vdW": -1.97, "RPBE": -1.45}, "in_rev-vdW-DF2": {"copies_by_their_bonds": {"C to 1 Al": 9, "C to 1 Al and 1 Zr; H to 1 Zr": 2, "C to 1 Al and 1 Zr": 1}, "bonds_to_the_slab_Å": {"C–Al": "2.01 to 2.04", "C–Zr": "2.73 to 2.82", "H–Zr": "2.33 to 2.35"}, "to_the_nearest_other_copy_Å": "3.11 to 3.34", "mean_bader_charge_e": -0.71, "work_function_eV": 4.44, "largest_move_of_a_slab_atom_Å": 0.43, "the_last_copy_is_bonded": "C to 1 Al", "the_last_copy's_wavenumbers_cm-1": "164 214 303 442 616 631 1144 1389 1399 2949 3035 3043", "structure_Å": "C 8.12 2.73 1.92; C 3.72 10.40 1.96; C 8.26 6.49 1.25; C 2.17 7.63 1.91; C 0.30 10.47 1.18; C 10.45 0.59 1.15; C 11.76 5.59 1.93; C 9.27 9.50 2.04; C 4.43 2.52 1.19; C 5.12 5.66 2.10; C 1.43 1.50 2.01; C 6.65 -0.21 1.88"}}, {"copies": 14, "per_nm²": 9.5, "each_further_copy_eV": {"rev-vdW-DF2": -1.44, "r²SCAN+rVV10": -1.35, "optB88-vdW": -1.39, "RPBE": -0.56, "range": "0.88 eV, 74% of their mean size (0.09 eV without RPBE)", "signs": "agree"}, "mean_of_all_copies_eV": {"rev-vdW-DF2": -1.9, "r²SCAN+rVV10": -1.78, "optB88-vdW": -1.89, "RPBE": -1.32}, "in_rev-vdW-DF2": {"copies_by_their_bonds": {"C to 1 Al": 9, "C to 1 Al and 1 Zr; H to 1 Zr": 5}, "bonds_to_the_slab_Å": {"C–Al": "2.01 to 2.03", "C–Zr": "2.70 to 2.85", "H–Zr": "2.30 to 2.34"}, "to_the_nearest_other_copy_Å": "3.02 to 3.26", "mean_bader_charge_e": -0.71, "work_function_eV": 4.45, "largest_move_of_a_slab_atom_Å": 0.34, "the_last_copy_is_bonded": "C to 1 Al and 1 Zr; H to 1 Zr", "the_last_copy's_wavenumbers_cm-1": "226 279 328 484 638 646 1223 1317 1409 2785 2992 3047", "structure_Å": "C 11.81 6.53 1.90; C 5.38 5.47 1.96; C 10.68 3.66 1.84; C 7.86 2.57 1.89; C 6.53 11.89 1.86; C 0.14 10.55 1.17; C 4.44 2.28 1.12; C 2.38 7.95 1.89; C 3.68 10.70 1.91; C 1.30 1.41 2.03; C 9.30 9.58 1.99; C 8.55 6.47 1.13; C 6.17 8.52 1.11; C 2.35 4.59 1.12"}}, {"copies": 15, "per_nm²": 10.2, "mean_of_all_copies_eV": {"rev-vdW-DF2": -1.87, "r²SCAN+rVV10": -1.75, "optB88-vdW": -1.86, "RPBE": -1.28}, "in_rev-vdW-DF2": {"copies_by_their_bonds": {"C to 1 Al": 9, "C to 1 Al and 1 Zr; H to 1 Zr": 5, "C to 2 Al": 1}, "bonds_to_the_slab_Å": {"C–Al": "2.00 to 2.35", "C–Zr": "2.69 to 2.73", "H–Zr": "2.18 to 2.32"}, "to_the_nearest_other_copy_Å": "3.00 to 3.21", "mean_bader_charge_e": -0.72, "work_function_eV": 4.41, "largest_move_of_a_slab_atom_Å": 1.02, "the_last_copy_is_bonded": "C to 1 Al", "the_last_copy's_wavenumbers_cm-1": "206 267 301 449 621 635 1141 1389 1403 2969 3044 3068", "structure_Å": "C 2.43 7.95 1.91; C 6.43 11.89 1.86; C 6.11 8.56 1.04; C 1.70 1.74 1.74; C -0.10 10.55 2.62; C 4.63 2.47 1.16; C 11.80 6.71 1.84; C 7.91 2.53 1.90; C 9.16 9.53 1.98; C 5.43 5.48 1.96; C 10.67 0.54 1.18; C 2.28 4.63 1.14; C 8.49 6.48 1.11; C 10.62 3.90 1.85; C 3.59 10.76 1.82"}}, {"copies": 16, "per_nm²": 10.9, "mean_of_all_copies_eV": {"rev-vdW-DF2": -1.79, "r²SCAN+rVV10": -1.67, "optB88-vdW": -1.79, "RPBE": -1.19}, "in_rev-vdW-DF2": {"copies_by_their_bonds": {"C to 1 Al": 9, "C to 1 Al and 1 Zr; H to 1 Zr": 5, "C to 2 Al": 2}, "bonds_to_the_slab_Å": {"C–Al": "2.01 to 2.24", "C–Zr": "2.59 to 2.76", "H–Zr": "2.24 to 2.36"}, "to_the_nearest_other_copy_Å": "2.87 to 3.13", "mean_bader_charge_e": -0.74, "work_function_eV": 4.26, "largest_move_of_a_slab_atom_Å": 1.72, "the_last_copy_is_bonded": "C to 1 Al", "the_last_copy's_wavenumbers_cm-1": "222 288 316 432 625 652 1161 1396 1403 2973 3046 3068", "structure_Å": "C 8.07 2.59 1.90; C 9.94 9.65 1.76; C 3.99 -1.62 1.92; C 2.47 7.82 1.90; C 5.60 4.13 2.94; C 11.82 6.66 1.86; C 1.32 1.52 1.98; C 0.60 10.67 1.12; C 6.57 -0.04 1.97; C 2.69 4.76 1.00; C 5.95 6.34 1.03; C 8.40 6.36 2.91; C 7.20 9.18 1.05; C 4.21 2.02 0.98; C 10.37 0.40 1.12; C 10.85 3.80 1.86"}}, {"copies": 18, "per_nm²": 12.2, "mean_of_all_copies_eV": {"rev-vdW-DF2": -1.56, "r²SCAN+rVV10": -1.42, "optB88-vdW": -1.55, "RPBE": -0.93}, "in_rev-vdW-DF2": {"copies_by_their_bonds": {"C to 1 Al": 10, "C to 2 Al": 2, "C to 1 Al and 1 Zr; H to 1 Zr": 2, "C to 2 Al and 1 Zr; H to 1 Zr": 1, "C to 1 Al and 1 Zr": 1, "C to 2 Al and 1 Zr; H to 1 Al; H to 1 Zr": 1, "C to 1 Al; H to 1 Zr": 1}, "bonds_to_the_slab_Å": {"C–Al": "2.00 to 2.28", "C–Zr": "2.49 to 2.68", "H–Al": "1.96", "H–Zr": "2.09 to 2.28"}, "to_the_nearest_other_copy_Å": "2.81 to 3.15", "mean_bader_charge_e": -0.76, "work_function_eV": 4.28, "largest_move_of_a_slab_atom_Å": 1.76, "the_last_copy_is_bonded": "C to 1 Al", "the_last_copy's_wavenumbers_cm-1": "266 318 397 438 663 667 1188 1412 1424 2950 3020 3086", "structure_Å": "C 1.61 7.92 2.03; C 2.59 11.85 0.32; C 5.57 0.24 1.93; C 3.81 5.43 3.18; C 0.22 10.51 1.06; C 8.01 6.65 2.95; C 2.43 2.36 1.82; C 9.55 9.36 2.21; C 0.50 5.08 2.11; C -0.18 1.77 2.92; C 8.07 1.92 1.98; C 11.13 7.34 0.35; C 10.19 0.19 0.91; C 5.32 3.58 1.29; C 9.79 4.41 1.87; C 5.78 6.46 0.98; C 6.99 9.45 1.02; C 4.09 9.57 2.00"}}], "denser_layers": "With 19 copies DFT's relaxations left no such layer: one of the slab's atoms left its site (2 starts). ", "lower_structures": ["In rev-vdW-DF2, with 16 in the cell, a start in which one of the slab's atoms left its site ended 1.38 eV a cell lower, so that layer is at best metastable.", "In rev-vdW-DF2, with 18 in the cell, a start in which one of the slab's atoms left its site ended 3.71 eV a cell lower, so that layer is at best metastable."], "whether_the_methods_agree_on_further_copies": {"margin_eV": 0.05, "on_each_member's_sign": {"agree": 4, "disagree": 0}, "on_each_pair's_order": {"agree": 5, "disagree": 0, "too_close_to_tell": 1}}, "doubts": ["Some of these results are doubtful; see the notes after them."], "notes_on_the_results": {"doubts": ["With 10, 15, 16, 18 in the cell, atoms of the slab move by up to 1.8 Å, which the listed structures don't show. So those energies include a lifting of atoms or a rebuilding of the face, which wasn't searched for itself. They can lie several eV a cell above the lowest, so no further copy's energy is listed between such a row and the next."]}, "run_times": ["a search for a fragment's layers with the learned potential PET-MAD (172 atoms): 7,165 s on 16 vCPUs (AMD EPYC).", "anneals by molecular dynamics, and relaxations with a learned potential, and not DFT, 10 runs (88 to 160 atoms): 87 to 175 s each on one shared H100.", "relaxations with a learned potential, and not DFT, 10 runs (88 to 160 atoms): 1 to 8 s each on one shared H100.", "rev-vdW-DF2 relaxation of a slab in our DFT code, 41 runs (84 to 160 atoms): 34 to 1,407 s each on 16 vCPUs (AMD EPYC, Intel Xeon).", "rev-vdW-DF2 single point on a slab in our DFT code, with a search for lower electronic states, 11 runs (84 to 156 atoms): 63 to 862 s each on 16 vCPUs (AMD EPYC, Intel Xeon).", "r²SCAN+rVV10 single point on a slab in our DFT code, with a search for lower electronic states, 10 runs (84 to 156 atoms): 99 to 677 s each on 16 vCPUs (AMD EPYC, Intel Xeon).", "optB88-vdW single point on a slab in our DFT code, with a search for lower electronic states, 10 runs (84 to 156 atoms): 38 to 167 s each on 16 vCPUs (AMD EPYC, Intel Xeon).", "RPBE single point on a slab in our DFT code, with a search for lower electronic states, 10 runs (84 to 156 atoms): 28 to 96 s each on 16 vCPUs (AMD EPYC, Intel Xeon).", "rev-vdW-DF2 force constants of an adsorbate by finite differences in our DFT code, 9 runs (88 to 156 atoms): 396 to 664 s each on 16 vCPUs (AMD EPYC, Intel Xeon)."]}